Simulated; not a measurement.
{"formula": "IrPtCuGa", "space_group": "F-43m", "property": "optical response and colour of a metal", "method": {"name": "r²SCAN", "program": "dft", "known_error": "In our tests on 21 metals, its reflectance near 633 nm missed the measured one by 4 percentage points in the median, but by 19 to 28 in copper, TiN and AuAl₂, and in an earlier test by 38 in VN."}, "notes": ["The spectrum is that of independent particles, without local fields or spin–orbit coupling. The free electrons' damping isn't calculated, but taken as 0.1 eV. The transitions between bands are smeared by 0.1 eV, and their lifetimes, which would smooth peaks and dips, are left out.", "A reflectance is a flat surface's at normal incidence, and the colour is that of its mirror reflection in daylight. They and ε are means over polarisations. The film is free-standing and has that mean ε, and the sunlight is AM1.5G. The sphere is far smaller than the wavelength, and a value for a range is a mean over photon energy.", "r²SCAN puts the filled d bands of Cu too high, so any transitions from them begin too low, in a true metal by some tenths of an eV.", "The lowest plasmon is taken as the first energy at which ε₁ rises through zero with an ε₂ under 2, or under 5 if that zero is sharp. The strongest peak of energy loss can lie far higher. Over 8 eV ε₁ often grazes zero, so the plasmon can be many eV wide, and another zero could have counted. Its energy hasn't been tested against measurement."], "values": {"unscreened_plasma_energy_of_free_electrons_eV": 5.75, "lowest_plasmon_eV": 20.58, "interband_onset_eV": null, "reflectance_percent": {"450 nm": 51, "550 nm": 51, "633 nm": 55, "650 nm": 56}, "permittivity_at_633_nm": {"ε1": -2.0, "ε2": 19}, "interband_ε2": {"0.5 eV": 15, "0.75 eV": 19, "1 eV": 25, "1.25 eV": 26, "1.5 eV": 26, "2 eV": 18, "3 eV": 12, "5 eV": 6.6}, "plasmonic_quality_−ε1/ε2_at_633_nm": 0.11, "colour_CIELAB": {"L*": 78, "a*": 1, "b*": 1, "C*": 2}, "sunlight_absorbed_by_an_opaque_piece_percent": 41, "daylight_through_a_10_nm_film_percent": 25, "absorption_of_a_small_sphere_in_water_um2_per_um3": {"400 to 700 nm": 16, "700 to 1350 nm": 5.5}, "mean_interband_ε2_from_800_to_2500_nm": 23}, "structure": {"cell": {"a": 6.01}, "sites": [["Ir", "4a", 0, 0, 0], ["Pt", "4b", 0.5, 0.5, 0.5], ["Cu", "4c", 0.25, 0.25, 0.25], ["Ga", "4d", 0.75, 0.75, 0.75]], "relaxed_in": "r²SCAN", "starting_structure": "a calculated one from the Alexandria database"}, "ground_state": {"method": "r²SCAN", "program": "dft", "energy_above_hull_meV_per_atom": 53, "magnetic_order": "none"}, "notes_on_the_results": {"notes": ["The mean ε₁ first rises through zero at 2.24 eV, but with an ε₂ of 17 that is too damped to count as a plasmon. The lowest zero that is sharp, or has little loss, is the plasmon at 20.58 eV.", "Up to 8 eV, the mean ε₂ of the transitions between bands has local peaks of 28 at 1.2 eV and 8.4 at 6.2 eV. It is already over 1 at 0.3 eV, the lowest energy that is looked at, so no onset is given. A clear window, in which it stays under 1 just above the plasmon, is looked for only where the plasmon lies under 5 eV.", "The absorption of a small sphere of it in water has no strong, clear peak between 0.5 and 5 eV, but rises to 62 μm² per μm³ by 5 eV. The sphere's plasmon needs ε₁ near −3.5 and a small ε₂."]}, "run_times": {"this_property": ["r²SCAN single point with independent-particle optics (4 atoms, 10×10×10 k-mesh, 62 bands, k·p interpolation between the k-points): 33 s on 4 vCPUs (AMD EPYC)."]}}